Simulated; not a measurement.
{"formula": "Sr2ZnTiS5", "space_group": "Cmc2_1", "property": "point defect", "of": {"defect": "S vacancy", "site": ["S", "4a", 0, 0.2829, 0.0357]}, "method": {"name": "DD-RSH-CAM supercell at one k-point, with the atoms held where r²SCAN left them after a search in PBEsol, and corrected for its size", "program": "Our DFT code for the hybrid's energies, with VASP 6.6.1 for the search and the defect's orbitals, our DFT code for the band gap and the permittivities, and pydefect 0.10.1 for the correction", "known_error": "Seven anion vacancies' levels were 0.2 eV from measured ones on average. Those checks against measurement, and any on this hybrid's levels in the notes, took its energies from VASP, and weren't repeated with our DFT code's, which are used here."}, "caution": "Some of these results are doubtful; see the notes after them.", "values": {"host_band_gap_eV": 1.67, "stable_charges": [2, 1, 0], "further_charges_may_be_stable": true, "transition_levels": [{"charges": "+2/+1", "above_valence_band_eV": 0.9, "below_conduction_band_eV": 0.77}, {"charges": "+1/0", "above_valence_band_eV": null, "below_conduction_band_eV": null}]}, "structure": {"cell": {"a": 3.819, "b": 17.134, "c": 12.116}, "sites": [["Sr", "4a", 0, 0.1098, 0], ["Sr", "4a", 0, 0.1277, 0.38], ["Zn", "4a", 0, 0.4404, 0.2387], ["Ti", "4a", 0, 0.2139, 0.6689], ["S", "4a", 0, 0.0677, 0.6341], ["S", "4a", 0, 0.2829, 0.0357], ["S", "4a", 0, 0.3015, 0.3066], ["S", "4a", 0, 0.3501, 0.6837], ["S", "4a", 0, 0.4998, 0.4037]], "relaxed_in": "r²SCAN", "starting_structure": "a calculated one from the Alexandria database"}, "ground_state": {"method": "r²SCAN", "program": "our DFT code", "energy_above_hull_meV_per_atom": 50, "magnetic_order": "none"}, "notes_on_the_results": {"notes": ["By its imaginary polar vibration the perfect crystal would distort at 0 K, and these numbers are for the undistorted form.", "Charges from +2 to 0 were calculated, in a supercell of 54 atoms whose images lie 10.3 Å apart. There, at one mean-value k-point, away from Γ, VASP relaxed eight defect structures with PBEsol, and then, with r²SCAN, the best at each charge that the defect held. A relaxation stops, often at its first step in the second functional, once it is predicted to gain under 4 meV more in the first or 8 meV in the second, and that gain is counted. One that runs out of steps may have up to 50 meV left. The size correction (after Kumagai and Oba) uses a static permittivity taken as 17 to over 200 by axis. In our DFT code's perturbation theory with r²SCAN a polar vibration is imaginary, at 140i cm⁻¹, so the crystal has no static permittivity of its own, and that vibration is taken as real and very soft. Of three sites it is on the one that is lowest at a charge of +2, by 0.26 and 0.37 eV in PBEsol. Its other charges were started only there, and on another site its levels may differ. Of the five sites that S has, only three were calculated.", "VASP then ran DD-RSH-CAM on two of the defect's structures and on the perfect cell, with the atoms held. Those are the states that were stable in r²SCAN or might become so, and the hybrid hasn't tested any other charge. The valence-band top is the perfect cell's highest level, moved by r²SCAN's step from its k-point to the true top, and the gap of 1.7 eV is DD-RSH-CAM's by our DFT code. DD-RSH-CAM's share of exact exchange falls from 100% at short range to 14% at long range, which is the inverse of the crystal's electronic permittivity, and is half way between at 0.4 Å. Where a band edge is made of d levels whose shell isn't full, DD-RSH-CAM's gap can be far too wide: by 1 to 3 eV in the monoxides from MnO to NiO (Liu et al., 2020, J. Phys.: Condens. Matter 32, 015502). In our tests it is 0.7 eV too wide in TiO₂, whose shell is empty, and in LiCoO₂, whose cobalt has no moment, it is 6.5 eV where HSE06 gives 4.2. Our DFT code then ran each of VASP's DD-RSH-CAM supercells again, with its own PAW files, starting from VASP's spins, and sought no other spin. The hybrid's energies and forces, the potentials for its size corrections and the perfect cell's levels are all our DFT code's. VASP's runs give only the shapes and heights of the defect's orbitals, which decide whether a state counts, and the atoms' shares of the spin.", "As the Fermi level rises through the gap, the defect's charge goes from +2 to +1, then 0. (+2/+1) lies 0.90 eV above the valence-band top and 0.77 eV below the conduction-band bottom. (+1/0) isn't settled: at a charge of 0, a further electron may well be held like the one before it, but this method can't show by how much. It isn't known whether the defect can turn negative.", "Counting from the valence-band top, the study from r²SCAN's energies, in HSE06's gap of 1.3 eV, has (+2/+1) at 0.91 eV; (+1/0) not settled. That puts (+2/+1) 0.36 eV below HSE06's conduction-band bottom. That study's energy at a charge of +1 isn't plain r²SCAN's, whose self-interaction tends to spread a carrier. The trapped electron's energy is taken from its orbital, as calculated in the same structure without that carrier.", "At a charge of +2, its 2 nearest Ti (at first 2.50 Å away) move about 0.45 Å outwards, and its nearest Sr (at first 3.00 Å away) moves about 0.15 Å outwards. At a charge of +1, with one unpaired electron and 78% of the atoms' spin on one Ti, its 2 nearest Ti (at first 2.50 Å away) move about 0.45 Å outwards, and its nearest Sr (at first 3.00 Å away) moves about 0.15 Å outwards.", "With self-interaction taken out, the study in r²SCAN traps an electron 0.36 eV from the conduction-band bottom, at a charge of +1. Methods can differ by half an eV or more on such a carrier, even on one structure.", "The remaining notes are on the crystal's structure and ground state.", "At its size, the gap in r²SCAN is typically 20 to 40% too narrow, by our tests, and can be under half the real one."]}, "run_times": {"this_property": ["Our DFT code, r²SCAN DFPT permittivity and Born charges with their ground state (18 atoms, 120 k-points, 675-point k-mesh for the density and further k-points of its own for the field's response): 4.2 min on 16 vCPUs (Intel Xeon).", "Our DFT code, RPA@r²SCAN dielectric matrix at one q-point with its ground state (18 atoms, 3 k-points, 1,654 empty bands, 150 eV screening cutoff): 1.7 min on 16 vCPUs (Intel Xeon).", "Our DFT code, DD-RSH-CAM single point (18 atoms, 81 k-points): 3.1 min on 32 vCPUs (Intel Xeon).", "Our DFT code, DD-RSH-CAM's screened stand-in single point with band energies (18 atoms, 81 k-points, bands at 1 k-point): 3.1 min on 32 vCPUs (Intel Xeon).", "Our DFT code, r²SCAN single point (18 atoms, 24 k-points): 17 s on 4 vCPUs (Intel Xeon).", "Our DFT code, HSE06 single point with band energies (18 atoms, 81 k-points, bands at 1 k-point): 3.7 min on 32 vCPUs (Intel Xeon).", "Our DFT code, r²SCAN single point with band energies (18 atoms, 81 k-points, bands at 4 k-points): 31 s on 4 vCPUs (Intel Xeon).", "Our DFT code, r²SCAN DFPT Γ-point phonons, permittivity and Born charges with their ground state (18 atoms, 120 k-points, 675-point k-mesh for the density and further k-points of its own for the field's response): 11 min on 16 vCPUs (Intel Xeon).", "pydefect, finite-size charge corrections, 15 runs: 2 to 6 s each on 4 vCPUs, summing to 53 s.", "Our DFT code, DD-RSH-CAM single point of a supercell, 3 runs (1 k-point): from 86 s (54 atoms) to 8.1 min (53 atoms, spin-polarised) on 4 vCPUs, summing to 11 min.", "Its runs, timed or not, include those on the perfect crystal, and the semilocal search for the defect's structures."]}}